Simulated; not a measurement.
{"formula": "CsI", "space_group": "Pm-3m", "property": "sound speeds, the Debye temperature, and rough estimates of the thermal conductivity", "method": {"name": "Christoffel's equation for sound, starting from the crystal as relaxed in AM05", "program": "VASP 6.6.1", "run_in": "AM05", "by_quantity": ["Debye temperature, longitudinal speed of sound, transverse speed of sound: AM05, from the elastic constants"], "in_general": "The elastic constants, from strained cells in the ground state's own method, give the speeds and the Debye temperature. Cahill's model gives the conductivity of a glass, and Slack's formula a rough one for the crystal, with no scattering calculated and the anharmonicity guessed from Poisson's ratio. In our test on 51 measured crystals, with r²SCAN's elastic constants, Slack's was typically off by a factor of 2.6, either way. The ground state's own program gives the stresses. Our own scripts fit the elastic constants to them, and apply the published formulas."}, "structure": {"cell": {"a": 4.618}, "sites": [["Cs", "1a", 0, 0, 0], ["I", "1b", 0.5, 0.5, 0.5]], "relaxed_in": "AM05", "starting_structure": "a measured one from the Crystallography Open Database"}, "values": {"longitudinal_sound_speed_of_a_polycrystal_in_km/s": 1.97, "shear_sound_speed_of_a_polycrystal_in_km/s": 1.13, "Debye_mean_of_the_sound_speeds_in_km/s": 1.24, "highest_sound_speed_in_any_direction_in_km/s": 2.19, "lowest_sound_speed_in_any_direction_in_km/s": 0.98, "acoustic_impedance_of_a_polycrystal_in_MRayl": 8.6, "Debye_temperature_from_the_elastic_constants_in_K": 101, "least_lattice_thermal_conductivity_at_300_K_by_Cahill's_model_in_W/(m_K)": 0.17, "lattice_thermal_conductivity_at_300_K_by_Slack's_formula_in_W/(m_K)": 1.4}, "notes_on_the_results": {"notes": ["Sound, from the elastic constants by VASP's AM05: in a polycrystal 1.97 km/s lengthwise and 1.13 in shear, from a bulk modulus of 9.5 GPa, a shear modulus of 5.6 GPa and a density of 4.38 g/cm³. Its acoustic impedance is 8.6 MRayl.", "The three waves' speeds in km/s are 2.19, 0.98 and 0.98 along a. Over all directions they range from 0.98 to 2.19.", "Debye temperature: 101 K, from a mean speed of 1.24 km/s, which is over the single crystal's directions and weights the slowest waves most.", "Cahill's model gives 0.17 W/(m K) at 300 K for the conductivity that its lattice would have as a glass, which is roughly the least that it could have.", "Slack's formula gives 1.4 W/(m K) at 300 K, for 2 atoms in the primitive cell and a Grüneisen parameter of 1.52, which is only guessed from Poisson's ratio, 0.25. No scattering of phonons was calculated."]}, "run_times": {"this_calculation": ["The learned potential PET-OMat, finite-difference Hessian to precondition DFT's relaxation, 2 runs (2 atoms): 1 s each on 4 vCPUs (AMD EPYC).", "VASP, AM05 relaxation in a fixed cell for the elastic constants, 2 runs (2 atoms, 256 k-points, 1 step): 18 to 21 s each on 16 vCPUs (AMD EPYC).", "Together these used 11 vCPU-minutes."]}}